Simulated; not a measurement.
{"formula": "CdS", "space_group": "P6_3mc", "property": "point defect", "of": {"defect": "interstitial Cd"}, "method": {"name": "r²SCAN+rVV10 supercell at one k-point, searched from several starting structures in PBEsol, corrected for its size, and set against HSE06's band edges, with the energies of the states that are stable or nearly so from a larger supercell of 96 atoms", "program": "VASP 6.6.1, with our DFT code for the band edges and the permittivity, and pydefect 0.10.1 for the correction", "known_error": "This sort of defect wasn't checked systematically, but donors' levels deeper than 0.1 eV were 0.4 eV from measured ones on average, and anion vacancies' 0.6 eV; formation energies were 0.5 eV off for Schottky and Frenkel pairs, nearly all in halides, and a like calculation of neutral oxygen vacancies was 0.8 eV off; those tests had no larger supercell."}, "notes": ["Charges from +2 to 0 were calculated, in a supercell of 48 atoms whose images lie 10.7 Å apart. There, at one mean-value k-point, away from Γ, VASP relaxed eight defect structures with PBEsol, and then, with r²SCAN+rVV10, the best at each charge that the defect held. A relaxation stops, often at its first step in the second functional, once it is predicted to gain under 4 meV more in the first or 8 meV in the second, and that gain is counted. One that runs out of steps may have up to 50 meV left. The size correction (after Kumagai and Oba) uses a static permittivity of 8.5 to 9.1 by axis.", "The remaining notes are on the crystal's structure and ground state.", "The gap in r²SCAN+rVV10 is typically 20 to 30% too narrow, by our tests."], "caution": "Some of these results are doubtful; see the notes after them.", "structure": {"cell": {"a": 4.145, "c": 6.733}, "sites": [["Cd", "2b", "1/3", "2/3", 0], ["S", "2b", "1/3", "2/3", 0.377]], "relaxed_in": "r²SCAN+rVV10", "starting_structure": "a measured one from the Crystallography Open Database"}, "values": {"host_band_gap_eV": 2.23, "stable_charges": [2, 1, 0], "further_charges_may_be_stable": true, "transition_levels": [{"charges": "+2/+1", "above_valence_band_eV": 1.82, "below_conduction_band_eV": 0.41}, {"charges": "+1/0", "above_valence_band_eV": 1.99, "below_conduction_band_eV": 0.24}], "formation_energy_with_fermi_level_at_valence_band_top_eV": {"+2": -1.48, "+1": 0.33, "0": 2.33}, "formation_energy_with_fermi_level_in_mid_gap_eV": 0.75, "growth_for_these_energies": {"favours_the_defect": "most", "chemical_potentials_from_elements_at_0_K_eV": {"Cd": 0.0}, "in_equilibrium_with": ["elemental Cd"]}, "opposite_growth": {"chemical_potentials_from_elements_at_0_K_eV": {"Cd": -1.57}, "in_equilibrium_with": ["elemental S"], "adds_to_formation_energy_eV": 1.57}, "unpaired_electrons": {"+2": 0, "+1": 1, "0": 0}, "capture_of_a_carrier": {"charge_before": 1, "captures": "hole", "zero_phonon_line_eV": 1.82, "relaxation_energy_eV": 0.52, "mean_phonon_energy_meV": 23, "huang_rhys_factor": 22.7, "classical_barrier_to_nonradiative_capture_eV": 0.81, "emission_peak_if_radiative_eV": 1.3, "emission_width_at_300_K_eV": 0.4}}, "ground_state": {"method": "r²SCAN+rVV10", "program": "our DFT code", "energy_above_hull_meV_per_atom": 0, "magnetic_order": "none"}, "notes_on_the_results": {"notes": ["Aligned by the mean electrostatic potential, HSE06's valence-band top lies 0.37 eV below r²SCAN+rVV10's, and its conduction-band bottom 0.26 eV above r²SCAN+rVV10's, whose gap is 1.60 eV with the supercell's settings. Unless it is said below, a deep level stays put while those edges move, so its depth changes by that edge's shift.", "With r²SCAN+rVV10, VASP also relaxed the states that are stable or nearly so in a larger supercell, of 96 atoms whose images lie 13.5 Å apart, and corrected them likewise. That changed their energies by +0.07 eV at +2, −0.04 eV at +1 and −0.08 eV at 0. The results include those changes, while the structures, the relaxation that follows a capture and any other state's energy are the first cell's. Counting from the valence-band top, the first cell alone gave (+2/+1) at 1.93 eV; (+1/0) at 2.03 eV. A still larger cell might move (+2/+1) by up to as much again, either way.", "At a charge of +2, it has 6 S at 2.66 to 2.98 Å and 3 Cd at 3.00 Å. At a charge of +1, with one unpaired electron and 33% of the atoms' spin on one Cd, it has 6 S at 2.68 to 3.26 Å and 6 Cd at 2.92 to 3.26 Å. At a charge of 0, it has 6 S at 2.82 to 3.38 Å and 6 Cd at 2.84 to 3.16 Å.", "At a charge of +1 the defect can capture a hole from the valence-band top, which frees 1.82 eV. The atoms then move, by 5.9 amu^½ Å in mass-weighted distance, and give 0.52 eV to phonons, so the emission peaks at 1.30 eV. Of that relaxation, 0.14 eV is the correction for the cell's size, mostly for the ions' polarisation beyond it. The motion and its forces are only those within the cell. By the forces that set off that motion, the phonons' mean energy is 23 meV, and so the Huang–Rhys factor is 23. That makes the band 0.26 eV wide at half its height in the cold, and 0.40 eV at 300 K. The two states' parabolas cross 0.81 eV up, which is the classical barrier to capture without light. Any error in HSE06's gap passes into these energies. Stiff modes rule the phonons' mean energy, so the Huang–Rhys factor is a lower bound. In our tests in GaN, this method's emission peaks were 0.15 to 0.9 eV too low.", "No run was made at a negative charge, since the search stops where PBEsol shows no level of the defect's own for more electrons, so such a state isn't ruled out.", "With the Fermi level less than 0.74 eV above the valence-band top its energy is below zero, so it would form until it had pushed the Fermi level back.", "The charge +1 is stable by only 0.09 eV, which is within this method's error, so it may not be stable at all. Each charge's spin was chosen in PBEsol, at a k-point that splits degenerate levels, so a higher one may be the true one. Only the nearest neighbours are listed, so longer bonds may be left out."]}, "run_times": {"this_property": ["Our DFT code, r²SCAN single point, 2 runs (4 atoms): 6 s (144 k-points) and 8 s (486 k-points) on 4 vCPUs (AMD EPYC).", "Our DFT code, r²SCAN single point with band energies, 3 runs (4 atoms): from 5 s (144 k-points, bands at 3 k-points) to 6 s (245 k-points, bands at 4 k-points) on 4 vCPUs (AMD EPYC), summing to 17 s.", "Our DFT code, HSE06 single point (4 atoms, 144 k-points): 10 s on 16 vCPUs (AMD EPYC).", "Our DFT code, r²SCAN DFPT Γ-point phonons, permittivity and Born charges with their ground state (4 atoms, 196 k-points, 600-point k-mesh for the density and further k-points of its own for the field's response): 61 s on 4 vCPUs (AMD EPYC).", "pydefect, finite-size charge corrections, 11 runs: 2 s each on 4 vCPUs (Intel Xeon), summing to 22 s.", "Its runs, timed or not, include those on the perfect crystal, and any on an element, but not those behind its hull of competing phases."]}}